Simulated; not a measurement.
{"formula": "PdZn11In", "space_group": "C2/m", "property": "orbital make-up of the electronic states", "method": {"name": "r²SCAN, with Löwdin's projections of the states", "program": "our DFT code", "known_error": "In our tests on 61 crystals, our DFT code and VASP agreed within 0.05 eV on a centre and 1 point on a share nine times in ten, but another choice of orbitals often changes a share by 10 to 60% of itself, and typically moves a centre by 0.1 eV, or by 0.3 for an early metal's d and 0.7 for a metal's p."}, "notes": ["Our DFT code projects the states on free atoms' orbitals, made orthogonal by Löwdin's method, and our own script averages over energy, so counts and shares are approximate.", "A shell's centre is the mean energy of the middle 80% of its filled states, over all its element's atoms, and its marks are the means around their 10% and 90% points. Its count includes its share of the bonds, so a formally empty shell has one too.", "In our tests against measurement (in arXiv:1505.05245 and arXiv:2007.11150), r²SCAN put the d states of Zn and Cd 1.6 to 3.2 eV too high.", "Energies are from the Fermi level, and states are counted down to −12 eV, or −17 for Zn 3d, In 5s and In 5p. A shell may have gaps between its marks, so its centre is a mean and needn't be a level. Weight in a distant band can pull a mark far out, and the centre too.", "Densities of states are of both spins, and are converged to about 5%, except beside narrow peaks and in dips. Those at the Fermi level are averaged over about 0.1 eV, so beside a steep edge they take in its tail.", "These states are calculated without spin–orbit coupling, which would split In 5p."], "caution": "Some of these results are doubtful; see the notes after them.", "values": {"filled_shells": {"Pd 4d": {"electrons_per_atom": 9.6, "centre_eV": -3.76, "lower_mark_eV": -5.7, "upper_mark_eV": -2.2}, "Zn 3d": {"electrons_per_atom": 10.0, "centre_eV": -7.91, "lower_mark_eV": -8.6, "upper_mark_eV": -7.4}, "In 5s": {"electrons_per_atom": 1.7, "centre_eV": -5.07, "lower_mark_eV": -8.7, "upper_mark_eV": -1.0}, "In 5p": {"electrons_per_atom": 2.9, "centre_eV": -3.63, "lower_mark_eV": -8.0, "upper_mark_eV": -0.9}}, "states_at_the_fermi_level_per_eV_per_atom": 0.29, "mean_states_per_eV_per_atom_in_ranges_from_the_fermi_level": {"−1.5 to 0 eV": 0.28, "−0.3 to 0 eV": 0.29, "0 to 0.3 eV": 0.29, "0 to 1.5 eV": 0.28}, "shares_at_the_fermi_level_percent": {"In 5p": 7, "In 5s": 5, "Pd 4d": 4, "Zn 3d": 2, "the rest": 82}, "states_at_the_fermi_level_per_eV_per_atom_of_its_element": {"Pd 4d": 0.16, "Zn 3d": 0.007, "In 5s": 0.19, "In 5p": 0.25}}, "structure": {"cell": {"a": 5.203, "b": 13.083, "c": 6.369, "beta": 111.66}, "sites": [["Pd", "2a", 0, 0, 0], ["Zn", "2b", 0, 0.5, 0], ["Zn", "4f", 0.25, 0.25, 0.5], ["Zn", "8j", 0.11, 0.3857, 0.7208], ["Zn", "8j", 0.1626, 0.174, 0.8554], ["In", "2c", 0, 0, 0.5]], "relaxed_in": "r²SCAN", "starting_structure": "a calculated one from the Alexandria database"}, "ground_state": {"method": "r²SCAN", "program": "our DFT code", "energy_above_hull_meV_per_atom": 78, "magnetic_order": "none"}, "notes_on_the_results": {"notes": ["Within 1.5 eV of the Fermi level the density of states, per eV and atom and averaged over about 0.1 eV, is highest (0.30) at +0.05 eV. Within 1.5 eV of the Fermi level it is lowest (0.26) at −1.00 eV.", "The rest of the states lies in shells that aren't named, such as most elements' outer s, or in no orbital, as between the atoms. At the Fermi level it is so large that the named shells are a poor description. Most metals' empty p shells aren't projected on, so their neighbours' counts and shares take in part of that weight."]}, "run_times": {"this_property": ["Our DFT code, r²SCAN single point with density of states (13 atoms, 384 k-points, 2,475-point k-mesh for the density of states): 74 s on 16 vCPUs (Intel Xeon)."]}}